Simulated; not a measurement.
{"material": "P4/mmm FePd(001) on C2/m Ni₃Sn₄(100)", "family": "joints between two conductors", "design": {"substrate": "Ni3Sn4", "film": "FePd", "fit": 1}, "method": "One abrupt interface between two stoichiometric slabs in vacuum, at 0 K, with the film strained to the substrate. Indices are on the axes of each space group's standard setting. Each crystal was relaxed beforehand in r²SCAN+rVV10 in VASP. The learned potential PET-MAD ranked its faces and endings, and with D3 chose the arrangement, and but for magnetic metals and some other magnets set the film's thinning and inner displacements and each slab's far face, which DFT holds as they are. r²SCAN+rVV10 in our DFT code (PAW, 480 eV, dipole correction) relaxed up to 6 Å on each side of the interface, and the same atoms of each slab alone, for up to three pairs of endings. The values are those of the pair with the highest work of separation less the cost of its two cuts, which is the potential's less what the bare slabs gain in DFT.", "check_against_measurements": {"summary": "The works were compared with published values for 30 pairs. The 6 pairs of solid elements, whose values rest on estimated surface energies, were 0.27 J/m² off (root mean square), but the 24 of a metal on a carbide, nitride or boride, mostly measured as liquid drops and then raised by 28% (the median by which the solid metals' calculated surface energies exceed their liquids' measured surface tensions), were 1.3 J/m² too high on average, and their differences hardly beat predicting none (1.15 against 1.26 J/m²). The work functions of 41 faces, nearly all of elements, were 0.31 eV off, and 0.11 eV too low on average. Works between other compounds, and the distance, are unchecked. About a fifth of the library was added after this comparison: most of its magnets, ordered alloys and semimetals, every crystal of over 24 atoms, and those with Pr, Nd or a noble gas.", "properties": {"work of separation": {"bar": "missed, with an error in a change of 1.18 J/m², against a bar of 0.45 and 1.44 for predicting no change", "least_change_taken_as_resolved": "1.45 J/m²"}, "contact potential": {"bar": "missed, with an error in a change of 0.41 eV, against a bar of 0.30 and 0.82 for predicting no change", "least_change_taken_as_resolved": "0.45 eV"}}}, "warnings": ["r²SCAN often makes a magnetic metal's moments too large, as it may FePd's.", "Nothing tests how far the two crystals would react in time, or whether this interface could be grown. Other faces, endings or oxygen contents can give very different values."], "caution": "Some of these results are doubtful; see the notes after them.", "substrate": {"formula": "Ni3Sn4", "space_group": "C2/m", "lattice_lengths_A": [12.135, 4.041, 5.201], "face": "(100)", "cells_in_the_ending": 1, "outer_planes_before_relaxing": "Ni, Sn at 0.8 Å, Sn at 2.0 Å, Ni at 2.5 Å", "on_the_relaxed_bare_face": "each element's outermost atom lies at a depth of 0.0 Å for Ni and 0.5 Å for Sn", "bare_work_function_eV": 4.38}, "film": {"formula": "FePd", "space_group": "P4/mmm", "lattice_lengths_A": [2.7, 2.7, 3.721], "face": "(001)", "cells_in_the_ending": 1, "outer_planes_before_relaxing": "Fe, Pd at 1.9 Å", "on_the_relaxed_bare_face": "each element's outermost atom lies at a depth of 0.0 Å for Fe and 1.9 Å for Pd", "note": "The lattice lengths are the unstrained crystal's, and the bare levels the strained film's.", "bare_work_function_eV": 4.53}, "fit": "6 cells of FePd(001) on 2 of Ni₃Sn₄(100), with [100] along [001], in 42.0 Å² and 76 atoms; the film is strained by −0.2% and −3.7% in the plane and +2.2% along its normal", "values": {"work_of_separation_J_per_m2": 3.21, "shortest_distance_across_A": 2.33, "contact_potential_eV": 0.14}, "standard_errors": {"work_of_separation_J_per_m2": 0.06, "contact_potential_eV": 0.01, "shortest_distance_across_A": 0.08}, "definitions": {"work_of_separation_J_per_m2": "The energy to part the interface into two relaxed slabs, with the film still strained.", "shortest_distance_across_A": "The shortest distance between an atom of the substrate and one of the film.", "contact_potential_eV": "The film's work function less the substrate's, on the bare faces that join.", "standard_errors": "Rough allowances for tied endings, a field in a slab, charge in r²SCAN's bands or a semimetal's gap on the k-mesh. They aren't statistical, and leave out the method's own error."}, "search": ["the learned potential PET-MAD, with D3's dispersion, relaxed 48 placings of 6 pairs of endings, and has a work of separation of 3.95 J/m² for this one", "Ni₃Sn₄ ends, before relaxing and in one cell of its face, in Ni, Sn at 0.8 Å, Sn at 2.0 Å, Ni at 2.5 Å", "FePd ends, before relaxing and in one cell of its face, in Fe, Pd at 1.9 Å", "the potential has no spin, and was given Cr in place of Fe", "in the search, magnetic FePd kept its bulk's structure throughout"], "other_endings": ["in the same DFT with Ni₃Sn₄ ending in Sn, Ni at 0.5 Å, Ni at 1.3 Å, Sn at 1.8 Å, which ranks 0.03 J/m² behind: contact potential +0.16 eV and work of separation 3.08 J/m², with a bare work function of 4.37 eV for Ni₃Sn₄ and Fe–Ni nearest across (its joined cell's furthest atom, of Sn, moved 1.45 Å; less sure, for a rearranged joined cell)", "in the same DFT with Ni₃Sn₄ ending in Sn, Ni at 0.8 Å, Sn at 1.7 Å, Sn at 2.9 Å, which ranks 0.56 J/m² behind: contact potential +0.12 eV and work of separation 2.56 J/m², with a bare work function of 4.41 eV for Ni₃Sn₄ and Fe–Sn nearest across (its joined cell's furthest atom, of Sn, moved 0.36 Å)", "another pair of endings ties with the first, in this ranking or in the potential's alone, so its values could have come first"], "bonding": "shortest distance across 2.33 Å (Fe–Ni, the film's atom first); contacts within 1.17 times their covalent radii and 0.7 Å of both atoms' shortest: Fe–Ni 19.0 per nm² at 2.33–2.47 Å, Fe–Sn 9.5 per nm² at 2.60–2.85 Å", "magnetism": ["bulk FePd is ferromagnetic, with 3.2 µB on Fe and 3.5 µB for each formula unit, which came lowest from 6 collinear starts in VASP's r²SCAN before it was relaxed, by 87 meV for each magnetic atom; longer and non-collinear orders weren't tried, and the real crystal's may differ", "in our DFT code's spheres, which differ from VASP's, its magnetic atoms nearest the interface have 3.0 to 3.2 µB on Fe, against 3.2 µB on Fe at the bare face; inside the slab they have 3.2 µB on Fe", "with spins started as in the bulk, the joined cell has 83.1 µB, and its parts 82.1"], "moments_of_the_structures_atoms_bohr_magnetons": [0.0, 0.0, -0.0, -0.0, 0.0, -0.0, 0.0, 0.0, -0.0, -0.01, -0.03, -0.01, -0.02, 0.67, -0.0, 0.0, -0.0, -0.0, 0.0, -0.0, 0.0, 0.0, -0.0, 0.03, -0.02, -0.01, -0.03, 0.67, 0.28, 3.26, 0.38, 3.19, 0.37, 3.19, 0.34, 3.16, 0.28, 3.26, 0.38, 3.19, 0.37, 3.19, 0.34, 3.16, 0.28, 3.26, 0.38, 3.19, 0.37, 3.19, 0.38, 3.16, 0.28, 3.26, 0.38, 3.19, 0.37, 3.19, 0.38, 3.03, 0.28, 3.26, 0.38, 3.19, 0.37, 3.21, 0.38, 3.03, 0.28, 3.26, 0.38, 3.19, 0.37, 3.19, 0.39, 3.04], "structure": {"cell_A": [[0.0, 5.201, 0.0], [-8.081, 0.0, 0.0], [0.0, 0.0, 40.32]], "symbols": "Sn Sn Ni Ni Sn Sn Ni Sn Sn Ni Ni Sn Sn Ni Sn Sn Ni Ni Sn Sn Ni Sn Sn Ni Ni Sn Sn Ni Pd Fe Pd Fe Pd Fe Pd Fe Pd Fe Pd Fe Pd Fe Pd Fe Pd Fe Pd Fe Pd Fe Pd Fe Pd Fe Pd Fe Pd Fe Pd Fe Pd Fe Pd Fe Pd Fe Pd Fe Pd Fe Pd Fe Pd Fe Pd Fe", "substrate_atoms": 28, "positions_from_the_learned_potential_A": [[-2.02, 0.59, 7.42], [-4.04, 3.58, 8.35], [-4.04, 1.03, 9.13], [-2.02, 4.71, 9.87], [-2.02, 2.15, 10.31], [-4.04, 4.99, 11.48], [-2.02, 3.62, 12.36], [-0.01, 2.22, 13.18], [-2.01, 5.16, 14.31], [-2.02, 2.5, 14.9], [-0.02, 1.02, 15.67], [-3.92, 3.66, 16.15], [-2.03, 1.56, 17.42], [-4.73, 4.9, 18.09], [-6.06, 0.59, 7.42], [-0.0, 3.58, 8.35], [-0.0, 1.03, 9.13], [-6.06, 4.71, 9.87], [-6.06, 2.15, 10.31], [-0.0, 4.99, 11.48], [-6.06, 3.62, 12.36], [-4.03, 2.21, 13.19], [-6.06, 5.13, 14.39], [-6.07, 2.54, 14.81], [-4.02, 1.03, 15.65], [-0.11, 3.65, 16.15], [-6.05, 1.84, 17.25], [-7.45, 4.93, 18.09], [-7.43, 4.8, 32.9], [-0.69, 3.5, 31.0], [-7.43, 4.8, 29.1], [-0.69, 3.5, 27.2], [-7.43, 4.8, 25.3], [-0.69, 3.5, 23.4], [-7.43, 4.8, 21.5], [-0.69, 3.5, 19.6], [-4.73, 4.8, 32.9], [-6.08, 3.5, 31.0], [-4.73, 4.8, 29.1], [-6.08, 3.5, 27.2], [-4.73, 4.8, 25.3], [-6.08, 3.5, 23.4], [-4.73, 4.8, 21.5], [-6.08, 3.5, 19.6], [-2.04, 4.8, 32.9], [-3.39, 3.5, 31.0], [-2.04, 4.8, 29.1], [-3.39, 3.5, 27.2], [-2.04, 4.8, 25.3], [-3.39, 3.5, 23.4], [-2.04, 4.8, 21.5], [-3.39, 3.5, 19.6], [-7.43, 2.2, 32.9], [-0.69, 0.9, 31.0], [-7.43, 2.2, 29.1], [-0.69, 0.9, 27.2], [-7.43, 2.2, 25.3], [-0.69, 0.9, 23.4], [-7.43, 2.2, 21.5], [-0.69, 0.9, 19.6], [-4.73, 2.2, 32.9], [-6.08, 0.9, 31.0], [-4.73, 2.2, 29.1], [-6.08, 0.9, 27.2], [-4.73, 2.2, 25.3], [-6.08, 0.9, 23.4], [-4.73, 2.2, 21.5], [-6.08, 0.9, 19.6], [-2.04, 2.2, 32.9], [-3.39, 0.9, 31.0], [-2.04, 2.2, 29.1], [-3.39, 0.9, 27.2], [-2.04, 2.2, 25.3], [-3.39, 0.9, 23.4], [-2.04, 2.2, 21.5], [-3.39, 0.9, 19.6]], "relaxed_positions_A": [[-2.02, 0.59, 7.42], [-4.04, 3.58, 8.35], [-4.04, 1.03, 9.13], [-2.02, 4.71, 9.87], [-2.02, 2.15, 10.31], [-4.04, 4.99, 11.48], [-2.02, 3.62, 12.36], [-0.0, 2.2, 13.2], [-2.02, 5.15, 14.35], [-2.02, 2.54, 14.88], [-0.02, 1.05, 15.68], [-3.94, 3.66, 16.22], [-2.02, 1.41, 17.37], [-4.67, 5.01, 18.17], [-6.06, 0.59, 7.42], [-0.0, 3.58, 8.35], [-0.0, 1.03, 9.13], [-6.06, 4.71, 9.87], [-6.06, 2.15, 10.31], [-0.0, 4.99, 11.48], [-6.06, 3.62, 12.36], [-4.04, 2.2, 13.2], [-6.06, 5.12, 14.43], [-6.06, 2.54, 14.82], [-4.01, 1.05, 15.69], [-0.1, 3.66, 16.21], [-6.06, 1.84, 17.29], [-7.52, 5.04, 18.16], [-7.44, 4.87, 32.9], [-0.7, 3.57, 31.0], [-7.44, 4.87, 29.1], [-0.7, 3.57, 27.2], [-7.44, 4.87, 25.3], [-0.71, 3.56, 23.42], [-7.45, 4.86, 21.5], [-0.76, 3.52, 19.5], [-4.74, 4.87, 32.9], [-6.09, 3.57, 31.0], [-4.74, 4.87, 29.1], [-6.09, 3.57, 27.2], [-4.74, 4.87, 25.3], [-6.09, 3.56, 23.41], [-4.73, 4.86, 21.5], [-6.1, 3.57, 19.56], [-2.05, 4.87, 32.9], [-3.4, 3.57, 31.0], [-2.05, 4.87, 29.1], [-3.4, 3.57, 27.2], [-2.05, 4.87, 25.3], [-3.39, 3.56, 23.42], [-2.05, 4.85, 21.5], [-3.34, 3.52, 19.51], [-7.44, 2.26, 32.9], [-0.7, 0.96, 31.0], [-7.44, 2.26, 29.1], [-0.7, 0.96, 27.2], [-7.44, 2.26, 25.3], [-0.71, 0.97, 23.4], [-7.45, 2.28, 21.5], [-0.76, 0.99, 19.69], [-4.74, 2.26, 32.9], [-6.09, 0.96, 31.0], [-4.74, 2.26, 29.1], [-6.09, 0.96, 27.2], [-4.74, 2.26, 25.3], [-6.09, 0.97, 23.39], [-4.73, 2.28, 21.5], [-6.09, 1.0, 19.75], [-2.05, 2.26, 32.9], [-3.4, 0.96, 31.0], [-2.05, 2.26, 29.1], [-3.4, 0.96, 27.2], [-2.05, 2.26, 25.3], [-3.39, 0.97, 23.4], [-2.05, 2.28, 21.51], [-3.34, 0.99, 19.68]], "largest_force_eV_per_A": 0.052}, "notes_on_the_results": {"warnings": ["Alone, the slab of Ni₃Sn₄ has rearranged, moving an atom of Ni by 2.5 Å. Its bare levels are that slab's, and the work is measured against it."]}, "run_times": ["structure search with the learned potential PET-MAD and D3 (76 atoms): 169 s on 16 vCPUs (AMD EPYC).", "r²SCAN+rVV10 relaxation of a slab in our DFT code, 7 runs (28 to 76 atoms): 51 to 1,526 s each on 16 vCPUs (AMD EPYC, Intel Xeon).", "r²SCAN+rVV10 single point of a slab in our DFT code, 7 runs (28 to 76 atoms): 18 to 467 s each on 16 vCPUs (AMD EPYC)."]}